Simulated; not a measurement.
{"material": "amorphous SiO₂/largely crystalline HfO₂ with an oxide layer of 50% Hg and 50% Sn", "family": "dipole layers between amorphous silica and largely crystalline hafnia", "design": {"dopant": "Hg", "codopant": "Sn", "share": 50}, "added_cations_1e14_per_cm2": {"Hg": 3.63, "Sn": 3.63}, "method": "Learned potentials made this structure. NEP89 quenched the two films, and PET-MAD relaxed them, and then, with every mass set to 25 u, melted the middle of the stack at 5000 K, held it at 3200 K for 4.5 ps, cooled it to 1400 K in 9 ps and then to 100 K, and relaxed it. r²SCAN at 500 eV (PAW, Γ point, dipole correction) then relaxed it for up to 12 steps, towards 0.12 eV/Å. Atoms tagged 0 stayed where the potentials put them, and those tagged 2 moved as one body. The undoped stacks' and crystalline oxides' values were calculated beforehand in the DFT code, with the same PAW files. A threshold shift is the vacuum step of a blank, which is the same stack with a layer of HfO₂, less this stack's.", "check_against_measurements": "This method missed its check: for six elements, differences between mean shifts were 0.32 V off, where 0.25 was allowed and predicting no change gives 0.44. That supports a large change's direction, and not its size. The other quantities are unchecked. No measured shift was compared for Hg. No measured shift was compared for Sn.", "limits": "There is no silicon channel, gate metal or fixed charge, and the layer was put at the interface by hand. The potentials have no explicit long-range electrostatics. PET-MAD's energies favour large dipoles more than r²SCAN's do, so it probably exaggerates differences between layers. The slab's free faces can set its gap. The melt's height is fixed by an assumed volume for each oxide, which the added thickness mostly repeats.", "note": "This is one small glass. Its step scatters from glass to glass by 0.6 to 1.2 V, depending on the layer, so only the mean of many is a prediction. A state's shares are as the DFT code divides it among the atoms, and another division would give other shares.", "zero_of_the_shifts": "The blank only adds HfO₂ to HfO₂, which should shift nothing, yet its vacuum step lies 0.26 ± 0.05 V from that of the stack with no layer, for an unknown cause. So the zero of these shifts is unsure by about that much, and those from the blank were mostly more negative than the measured ones.", "threshold_shift_of_all_cells_V": {"mean": -0.387, "standard_error": 0.074, "cells": 104, "mean_from_the_stack_with_no_layer": -0.126}, "r2SCAN": {"vacuum_step_hafnia_less_silica_eV": -0.89, "slab_gap_eV": 2.679, "highest_filled_state_shares": {"O": 0.88, "Si": 0.0, "Hf": 0.01, "Hg": 0.09, "Sn": 0.01}, "lowest_empty_state_shares": {"O": 0.55, "Si": 0.01, "Hf": 0.02, "Hg": 0.33, "Sn": 0.09}, "threshold_shift_V": -0.078, "largest_force_left_eV_per_angstrom": 0.12, "dopants": {"Hg": {"effective_coordination_number": 2.02, "oxygen_bond_angstrom": 1.995, "share_of_its_oxygens_on_Si": 0.14, "share_of_its_oxygens_on_Hf": 0.14}, "Sn": {"effective_coordination_number": 4.94, "oxygen_bond_angstrom": 2.02, "share_of_its_oxygens_on_Si": 0.11, "share_of_its_oxygens_on_Hf": 0.63}}, "Si_O_Si_bridges": 45, "oxygens_on_one_Si": 5, "O_O_bonds": 0}, "structure_from_the_learned_potentials": {"cell_angstrom": [10.5, 10.5, 29.0], "elements": "O O O Si O O Si O O Si Si Si O O Si Si O Si O Si O Si Si Si O O Si O Si O O O Si Si O O Si O O Si O O Si O O O O O O O O O O Si O Si Si O O Si O O O O O O O O Si O O O O Hf Hf O O O O O O O O Hf Hf O O Hf O O O Hf O O O O Hf Hf O O O O Hf O Hf O O O Hf O Hf Hf O O O O O Hf Hf Hf O O O Hf Hf O O Hf O Hf O O O Hf O Hf O O O O Hf O Hf O O Hg Sn Sn O Hg Sn Hg O O Sn O O O O O Hg O O O", "tags": "01101111001111000100001000001101110101111011110100001100111001111000101021211221222121121211111111222211122221221211122112212211122222112112221111111111111111111111", "positions_angstrom": [[9.99, 1.163, 5.215], [6.386, 1.496, 10.543], [3.907, 6.062, 12.431], [6.334, 0.602, 7.004], [10.049, 8.392, 9.209], [7.223, 5.607, 12.025], [7.97, 4.174, 11.724], [0.2, 9.351, 11.516], [8.33, 4.993, 7.707], [7.31, 4.896, 8.971], [10.38, 1.878, 9.147], [5.056, 8.757, 9.782], [8.238, 9.977, 10.556], [0.399, 3.08, 10.066], [10.016, 8.405, 7.595], [2.273, 7.023, 6.825], [2.165, 5.665, 5.926], [7.232, 6.928, 11.051], [5.89, 4.426, 8.291], [10.462, 2.546, 6.004], [2.137, 4.033, 7.996], [7.879, 7.685, 5.781], [3.492, 4.618, 11.745], [8.198, 4.75, 6.09], [9.816, 9.944, 7.094], [5.176, 10.099, 6.452], [4.969, 8.501, 6.674], [7.59, 0.715, 5.986], [5.734, 2.203, 11.877], [7.254, 6.384, 9.532], [8.616, 7.689, 7.219], [4.607, 3.405, 11.868], [0.543, 4.246, 11.152], [9.43, 8.857, 10.633], [2.608, 6.528, 8.35], [7.772, 3.908, 10.137], [9.007, 10.452, 5.769], [2.197, 8.94, 16.732], [3.478, 4.877, 10.141], [7.572, 0.71, 9.75], [10.41, 1.407, 12.061], [3.49, 7.952, 6.23], [4.362, 7.366, 13.344], [8.635, 7.656, 11.386], [8.793, 1.658, 9.347], [6.432, 5.68, 16.354], [8.546, 9.016, 5.018], [9.598, 4.369, 11.956], [6.987, 0.029, 8.369], [0.841, 7.789, 6.874], [8.214, 6.169, 5.247], [1.482, 3.083, 5.643], [5.973, 7.392, 13.587], [3.679, 10.479, 12.95], [6.249, 7.796, 5.936], [5.566, 3.624, 6.892], [2.245, 5.191, 9.153], [5.928, 7.93, 10.872], [0.791, 0.636, 9.712], [2.477, 4.132, 6.411], [10.492, 2.224, 7.586], [7.108, 2.989, 12.492], [4.252, 9.967, 10.224], [2.363, 0.363, 12.051], [3.721, 7.193, 14.817], [5.664, 2.043, 7.204], [4.088, 3.887, 6.264], [4.992, 8.235, 8.263], [0.905, 0.332, 11.322], [6.736, 4.058, 5.843], [0.927, 5.464, 10.101], [9.41, 3.754, 5.66], [3.552, 0.403, 21.969], [9.085, 0.417, 19.856], [2.14, 5.66, 22.454], [5.01, 0.966, 12.692], [2.388, 9.272, 20.274], [8.76, 2.161, 23.933], [8.762, 9.157, 23.934], [2.43, 5.605, 20.367], [1.024, 0.41, 22.168], [6.276, 3.911, 22.169], [0.703, 9.161, 23.98], [6.428, 5.566, 18.446], [10.056, 0.409, 23.561], [7.532, 7.414, 18.353], [10.121, 9.119, 20.146], [2.141, 9.16, 22.454], [4.986, 5.659, 19.987], [8.761, 5.661, 23.936], [2.39, 7.338, 18.619], [9.041, 3.914, 19.852], [10.174, 2.189, 20.095], [4.947, 2.141, 20.082], [10.471, 3.942, 18.279], [0.198, 10.457, 15.67], [3.882, 7.345, 19.931], [3.256, 7.286, 16.693], [8.804, 7.404, 21.976], [3.51, 9.158, 23.927], [8.804, 0.405, 21.977], [0.702, 2.161, 23.981], [1.075, 9.098, 18.716], [4.935, 9.105, 19.941], [1.116, 5.615, 18.754], [6.276, 0.412, 22.168], [3.551, 3.907, 21.97], [1.023, 3.91, 22.166], [4.804, 7.41, 23.555], [0.1, 0.387, 18.409], [7.392, 9.161, 22.461], [2.139, 2.161, 22.453], [7.621, 9.16, 20.286], [5.95, 2.16, 23.982], [6.238, 8.925, 16.324], [7.692, 3.909, 18.357], [8.73, 7.652, 14.959], [4.803, 0.409, 23.554], [10.056, 3.909, 23.56], [1.147, 2.226, 18.651], [2.413, 2.102, 20.282], [1.026, 7.409, 22.167], [6.277, 7.411, 22.17], [3.856, 3.883, 19.848], [4.804, 3.91, 23.554], [5.951, 5.66, 23.982], [7.645, 5.659, 20.263], [6.448, 9.205, 18.567], [4.858, 7.293, 17.978], [7.391, 2.161, 22.46], [3.509, 2.158, 23.924], [3.511, 5.661, 23.925], [0.704, 5.659, 23.98], [10.056, 7.409, 23.56], [7.741, 0.365, 18.321], [8.98, 7.379, 19.835], [3.553, 7.406, 21.969], [5.182, 3.849, 18.219], [1.864, 5.803, 16.663], [8.801, 3.908, 21.977], [7.391, 5.661, 22.462], [5.95, 9.162, 23.981], [3.832, 0.438, 19.785], [10.156, 5.653, 20.165], [3.533, 4.15, 14.656], [9.763, 5.979, 14.858], [1.859, 4.075, 15.651], [6.448, 2.179, 18.555], [2.564, 0.557, 18.145], [5.136, 3.399, 15.57], [2.103, 0.336, 16.079], [10.35, 0.79, 13.943], [7.663, 2.137, 20.278], [0.201, 4.254, 14.668], [6.859, 7.284, 15.349], [1.626, 2.284, 16.464], [3.361, 0.33, 14.543], [1.915, 4.16, 12.095], [2.458, 3.925, 18.425], [5.256, 0.45, 18.232], [6.483, 0.368, 15.807], [3.928, 8.862, 12.822], [10.437, 7.387, 18.334], [6.667, 2.305, 16.362]]}, "structure_after_r2SCAN": {"cell_angstrom": [10.5, 10.5, 29.0], "elements": "O O O Si O O Si O O Si Si Si O O Si Si O Si O Si O Si Si Si O O Si O Si O O O Si Si O O Si O O Si O O Si O O O O O O O O O O Si O Si Si O O Si O O O O O O O O Si O O O O Hf Hf O O O O O O O O Hf Hf O O Hf O O O Hf O O O O Hf Hf O O O O Hf O Hf O O O Hf O Hf Hf O O O O O Hf Hf Hf O O O Hf Hf O O Hf O Hf O O O Hf O Hf O O O O Hf O Hf O O Hg Sn Sn O Hg Sn Hg O O Sn O O O O O Hg O O O", "tags": "01101111001111000100001000001101110101111011110100001100111001111000101021211221222121121211111111222211122221221211122112212211122222112112221111111111111111111111", "positions_angstrom": [[9.99, 1.163, 5.215], [6.388, 1.442, 10.555], [3.915, 5.955, 12.419], [6.334, 0.602, 7.004], [10.049, 8.375, 9.208], [7.226, 5.558, 12.021], [7.955, 4.123, 11.709], [0.188, 9.346, 11.51], [8.33, 4.993, 7.707], [7.31, 4.896, 8.971], [10.386, 1.852, 9.14], [5.076, 8.732, 9.789], [8.225, 9.934, 10.553], [0.391, 3.072, 10.036], [10.016, 8.405, 7.595], [2.273, 7.023, 6.825], [2.165, 5.665, 5.926], [7.24, 6.896, 11.074], [5.89, 4.426, 8.291], [10.462, 2.546, 6.004], [2.137, 4.033, 7.996], [7.879, 7.685, 5.781], [3.483, 4.537, 11.721], [8.198, 4.75, 6.09], [9.816, 9.944, 7.094], [5.176, 10.099, 6.452], [4.969, 8.501, 6.674], [7.59, 0.715, 5.986], [5.718, 2.128, 11.884], [7.275, 6.374, 9.548], [8.616, 7.689, 7.219], [4.583, 3.314, 11.835], [0.537, 4.21, 11.143], [9.426, 8.828, 10.635], [2.608, 6.528, 8.35], [7.76, 3.881, 10.121], [9.007, 10.452, 5.769], [1.987, 8.468, 16.61], [3.47, 4.833, 10.125], [7.576, 0.677, 9.754], [10.487, 1.424, 12.036], [3.49, 7.952, 6.23], [4.362, 7.26, 13.323], [8.642, 7.628, 11.399], [8.805, 1.62, 9.363], [6.213, 5.263, 16.288], [8.546, 9.016, 5.018], [9.588, 4.318, 11.947], [6.987, 0.029, 8.369], [0.841, 7.789, 6.874], [8.214, 6.169, 5.247], [1.482, 3.083, 5.643], [5.967, 7.267, 13.583], [3.683, 10.356, 12.925], [6.249, 7.796, 5.936], [5.566, 3.624, 6.892], [2.238, 5.187, 9.152], [5.93, 7.888, 10.878], [0.818, 0.62, 9.692], [2.477, 4.132, 6.411], [10.492, 2.224, 7.586], [7.089, 2.943, 12.485], [4.296, 9.953, 10.238], [2.389, 0.275, 12.016], [3.692, 7.057, 14.775], [5.664, 2.043, 7.204], [4.088, 3.887, 6.264], [4.992, 8.235, 8.263], [0.927, 0.306, 11.304], [6.736, 4.058, 5.843], [0.926, 5.448, 10.111], [9.41, 3.754, 5.66], [3.405, -0.072, 21.892], [8.937, -0.056, 19.781], [1.993, 5.185, 22.377], [4.998, 0.893, 12.718], [2.249, 8.775, 20.2], [8.613, 1.686, 23.857], [8.615, 8.682, 23.858], [2.279, 5.146, 20.284], [0.878, -0.065, 22.092], [6.129, 3.436, 22.092], [0.556, 8.686, 23.904], [6.296, 5.086, 18.378], [9.909, -0.066, 23.484], [7.387, 6.923, 18.283], [9.986, 8.651, 20.073], [1.994, 8.684, 22.377], [4.816, 5.227, 19.836], [8.614, 5.186, 23.859], [2.237, 6.875, 18.519], [8.901, 3.44, 19.781], [10.029, 1.713, 20.025], [4.796, 1.677, 20.007], [10.336, 3.463, 18.212], [0.106, 10.153, 15.519], [3.711, 6.923, 19.851], [3.104, 6.851, 16.603], [8.657, 6.929, 21.9], [3.364, 8.682, 23.85], [8.657, -0.07, 21.901], [0.555, 1.686, 23.905], [0.927, 8.635, 18.641], [4.8, 8.662, 19.919], [0.96, 5.158, 18.68], [6.13, -0.063, 22.092], [3.404, 3.432, 21.894], [0.876, 3.435, 22.089], [4.657, 6.935, 23.479], [-0.064, -0.079, 18.323], [7.245, 8.686, 22.385], [1.992, 1.686, 22.377], [7.485, 8.681, 20.198], [5.803, 1.685, 23.905], [6.352, 8.505, 16.291], [7.548, 3.445, 18.285], [8.69, 6.939, 14.901], [4.656, -0.066, 23.477], [9.909, 3.434, 23.483], [1.003, 1.742, 18.587], [2.267, 1.639, 20.195], [0.878, 6.934, 22.091], [6.13, 6.936, 22.094], [3.705, 3.429, 19.766], [4.657, 3.434, 23.478], [5.804, 5.184, 23.906], [7.496, 5.183, 20.188], [6.282, 8.718, 18.503], [4.702, 7.009, 17.889], [7.244, 1.686, 22.384], [3.362, 1.683, 23.848], [3.364, 5.186, 23.849], [0.557, 5.184, 23.904], [9.909, 6.934, 23.483], [7.584, -0.091, 18.26], [8.834, 6.91, 19.762], [3.406, 6.93, 21.892], [5.045, 3.36, 18.143], [1.702, 5.366, 16.543], [8.654, 3.433, 21.901], [7.244, 5.186, 22.386], [5.803, 8.687, 23.905], [3.697, -0.033, 19.724], [10.01, 5.182, 20.09], [3.504, 3.861, 14.691], [9.642, 5.223, 14.813], [1.832, 3.586, 15.656], [6.3, 1.7, 18.491], [2.406, 0.013, 18.099], [5.08, 2.935, 15.49], [2.005, -0.126, 16.01], [10.344, 0.736, 13.902], [7.518, 1.674, 20.202], [0.178, 3.541, 14.634], [6.805, 6.837, 15.32], [1.63, 1.807, 16.458], [3.317, 0.097, 14.526], [1.905, 4.104, 12.082], [2.321, 3.483, 18.329], [5.104, -0.023, 18.149], [6.54, -0.068, 15.76], [3.948, 8.743, 12.762], [10.284, 6.919, 18.26], [6.608, 1.869, 16.285]]}, "run_times": ["melt and quench of 2 cells with the learned potential PET-MAD, 64 runs (164 atoms): 2,399 to 5,592 s each on 4 vCPUs (AMD EPYC, Intel Xeon).", "r²SCAN relaxation, 123 runs (164 atoms): 128 to 1,615 s each on 16 vCPUs (AMD EPYC, Intel Xeon).", "HSE06 single point, 4 runs (164 atoms): 412 to 1,012 s each on 16 vCPUs (AMD EPYC, Intel Xeon)."]}